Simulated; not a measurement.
{"series": "exchange with a surface group, as the reaction changes (crystal: AlSb; face: (110); cover of the other sites: none; other atom's group: H; at a surface Al atom)", "what_changes": "the reaction", "about": "These values are gathered from the members' own records, and the series may have further members that aren't given here. A pair of members is compared in the methods that have both. The methods disagree on it if two put it in opposite orders, each by more than any stated margin, and it's otherwise too close to tell if one is within that margin. Signs are counted likewise. A percentage is null where the mean size is within the margin. Agreement between methods doesn't show that they're right.", "quantities": [{"quantity": "the barrier from the lowest earlier minimum on the surface to the saddle, in eV"}, {"quantity": "the largest rise on the whole way from the reactants to the products, any desorption included, in eV"}, {"quantity": "the saddle's energy from the gas, in eV"}, {"quantity": "the adsorption energy, in eV", "methods_and_checks": ["Plane-wave PAW DFT on slabs in the DFT code, with no zero-point terms. A learned potential proposed the structures, r²SCAN+rVV10 converged them, and any other method is a single point on those. This sort of step hasn't been checked against measurements. Where 17 of our saddles' energies from the gas were set against experiments, mostly for small molecules on silicon and metals, r²SCAN+rVV10 was off by 0.38 eV on average (70% of their mean size), and too low in 16. On the same structures the error was 0.30 eV (55%) in rev-vdW-DF2, 0.28 eV (51%) in RPBE. RPBE has no dispersion term, so can put a state that dispersion binds, as it does a large adsorbed molecule, far too high. The methods' agreement is therefore also counted without it."], "members": [{"member": "AsH₂C(CH₃)₃(g) + CH₃* → AsHC(CH₃)₃* + CH₄(g)", "r²SCAN+rVV10": -1.25, "HSE06-D3(BJ)": -1.54, "rev-vdW-DF2": -1.05, "RPBE": -0.32, "ωB97M-V": -1.32}, {"member": "AsH₃(g) + CH₃* → AsH₂* + CH₄(g)", "r²SCAN+rVV10": -0.88, "HSE06-D3(BJ)": -1.1, "rev-vdW-DF2": -0.72, "RPBE": -0.27, "ωB97M-V": -0.91}, {"member": "AsH₃(g) + Cl* → AsH₂* + HCl(g)", "note": "Its own record lists a doubt.", "r²SCAN+rVV10": -0.96, "HSE06-D3(BJ)": -1.18, "rev-vdW-DF2": -0.79, "RPBE": -0.34, "ωB97M-V": -0.99}, {"member": "H₂(g) + CH₃* → H* + CH₄(g)", "r²SCAN+rVV10": -0.09, "HSE06-D3(BJ)": -0.14, "rev-vdW-DF2": -0.07, "RPBE": 0.05, "ωB97M-V": -0.14}, {"member": "H₂(g) + Cl* → H* + HCl(g)", "note": "In its adsorbed state a bond of the surface's own has already changed.", "r²SCAN+rVV10": -0.11, "HSE06-D3(BJ)": -0.16, "rev-vdW-DF2": -0.07, "RPBE": 0.04, "ωB97M-V": -0.16}, {"member": "PH₃(g) + CH₃* → PH₂* + CH₄(g)", "note": "Its own record lists a doubt. In its lowest product the fragment is on a neighbouring Al atom, and the group's own site is bare, so the reaction energy includes any difference between those sites.", "r²SCAN+rVV10": -1.08, "HSE06-D3(BJ)": -1.25, "rev-vdW-DF2": -0.92, "RPBE": -0.47, "ωB97M-V": -1.06}, {"member": "PH₃(g) + Cl* → PH₂* + HCl(g)", "r²SCAN+rVV10": -1.17, "HSE06-D3(BJ)": -1.34, "rev-vdW-DF2": -1.01, "RPBE": -0.56, "ωB97M-V": -1.14}], "agreement": {"margin": 0.03, "all methods but RPBE": {"on_each_member's_sign": {"agree": 7, "disagree": 0}, "on_each_pair's_order": {"agree": 20, "disagree": 0, "too_close_to_tell": 1}}, "all methods": {"on_each_member's_sign": {"agree": 5, "disagree": 2}, "on_each_pair's_order": {"agree": 17, "disagree": 2, "too_close_to_tell": 2}}, "HSE06-D3(BJ) against r²SCAN+rVV10": {"on_each_member's_sign": {"agree": 7, "disagree": 0}, "on_each_pair's_order": {"agree": 20, "disagree": 0, "too_close_to_tell": 1}, "mean_difference": -0.167, "mean_absolute_difference_as_percent_of_the_mean_size": 21.1, "mean_absolute_difference_in_changes_between_members_as_percent_of_their_mean_size": 19.1}, "rev-vdW-DF2 against r²SCAN+rVV10": {"on_each_member's_sign": {"agree": 7, "disagree": 0}, "on_each_pair's_order": {"agree": 20, "disagree": 0, "too_close_to_tell": 1}, "mean_difference": 0.13, "mean_absolute_difference_as_percent_of_the_mean_size": 16.4, "mean_absolute_difference_in_changes_between_members_as_percent_of_their_mean_size": 13.8}, "ωB97M-V against r²SCAN+rVV10": {"on_each_member's_sign": {"agree": 7, "disagree": 0}, "on_each_pair's_order": {"agree": 20, "disagree": 0, "too_close_to_tell": 1}, "mean_difference": -0.0257, "mean_absolute_difference_as_percent_of_the_mean_size": 5.1, "mean_absolute_difference_in_changes_between_members_as_percent_of_their_mean_size": 7.9}, "RPBE against r²SCAN+rVV10": {"on_each_member's_sign": {"agree": 5, "disagree": 2}, "on_each_pair's_order": {"agree": 17, "disagree": 2, "too_close_to_tell": 2}, "mean_difference": 0.524, "mean_absolute_difference_as_percent_of_the_mean_size": 66.2, "mean_absolute_difference_in_changes_between_members_as_percent_of_their_mean_size": 57.1}}}, {"quantity": "the reaction energy, in eV", "methods_and_checks": ["Plane-wave PAW DFT on slabs in the DFT code, with no zero-point terms. A learned potential proposed the structures, r²SCAN+rVV10 converged them, and any other method is a single point on those. This sort of step hasn't been checked against measurements. Where 17 of our saddles' energies from the gas were set against experiments, mostly for small molecules on silicon and metals, r²SCAN+rVV10 was off by 0.38 eV on average (70% of their mean size), and too low in 16. On the same structures the error was 0.30 eV (55%) in rev-vdW-DF2, 0.28 eV (51%) in RPBE. RPBE has no dispersion term, so can put a state that dispersion binds, as it does a large adsorbed molecule, far too high. The methods' agreement is therefore also counted without it."], "members": [{"member": "AsH₂C(CH₃)₃(g) + CH₃* → AsHC(CH₃)₃* + CH₄(g)", "r²SCAN+rVV10": -0.82, "HSE06-D3(BJ)": -1.03, "rev-vdW-DF2": -0.82, "RPBE": -0.48, "ωB97M-V": -0.8}, {"member": "AsH₃(g) + CH₃* → AsH₂* + CH₄(g)", "r²SCAN+rVV10": -0.8, "HSE06-D3(BJ)": -0.93, "rev-vdW-DF2": -0.77, "RPBE": -0.73, "ωB97M-V": -0.75}, {"member": "AsH₃(g) + Cl* → AsH₂* + HCl(g)", "note": "Its own record lists a doubt.", "r²SCAN+rVV10": 0.97, "HSE06-D3(BJ)": 0.81, "rev-vdW-DF2": 0.92, "RPBE": 0.95, "ωB97M-V": 0.96}, {"member": "H₂(g) + CH₃* → H* + CH₄(g)", "r²SCAN+rVV10": -0.18, "HSE06-D3(BJ)": -0.18, "rev-vdW-DF2": -0.17, "RPBE": -0.38, "ωB97M-V": -0.17}, {"member": "H₂(g) + Cl* → H* + HCl(g)", "r²SCAN+rVV10": 1.58, "HSE06-D3(BJ)": 1.56, "rev-vdW-DF2": 1.51, "RPBE": 1.31, "ωB97M-V": 1.54}, {"member": "PH₃(g) + CH₃* → PH₂* + CH₄(g)", "note": "Its own record lists a doubt. In its lowest product the fragment is on a neighbouring Al atom, and the group's own site is bare, so the reaction energy includes any difference between those sites.", "r²SCAN+rVV10": -0.64, "HSE06-D3(BJ)": -0.74, "rev-vdW-DF2": -0.63, "RPBE": -0.6, "ωB97M-V": -0.57}, {"member": "PH₃(g) + Cl* → PH₂* + HCl(g)", "r²SCAN+rVV10": 1.13, "HSE06-D3(BJ)": 1.0, "rev-vdW-DF2": 1.06, "RPBE": 1.09, "ωB97M-V": 1.14}], "agreement": {"margin": 0.03, "all methods but RPBE": {"on_each_member's_sign": {"agree": 7, "disagree": 0}, "on_each_pair's_order": {"agree": 20, "disagree": 0, "too_close_to_tell": 1}}, "all methods": {"on_each_member's_sign": {"agree": 7, "disagree": 0}, "on_each_pair's_order": {"agree": 19, "disagree": 2}}, "HSE06-D3(BJ) against r²SCAN+rVV10": {"on_each_member's_sign": {"agree": 7, "disagree": 0}, "on_each_pair's_order": {"agree": 20, "disagree": 0, "too_close_to_tell": 1}, "mean_difference": -0.107, "mean_absolute_difference_as_percent_of_the_mean_size": 12.3, "mean_absolute_difference_in_changes_between_members_as_percent_of_their_mean_size": 7.4}, "rev-vdW-DF2 against r²SCAN+rVV10": {"on_each_member's_sign": {"agree": 7, "disagree": 0}, "on_each_pair's_order": {"agree": 20, "disagree": 0, "too_close_to_tell": 1}, "mean_difference": -0.02, "mean_absolute_difference_as_percent_of_the_mean_size": 3.9, "mean_absolute_difference_in_changes_between_members_as_percent_of_their_mean_size": 4.1}, "ωB97M-V against r²SCAN+rVV10": {"on_each_member's_sign": {"agree": 7, "disagree": 0}, "on_each_pair's_order": {"agree": 20, "disagree": 0, "too_close_to_tell": 1}, "mean_difference": 0.0157, "mean_absolute_difference_as_percent_of_the_mean_size": 3.4, "mean_absolute_difference_in_changes_between_members_as_percent_of_their_mean_size": 3.6}, "RPBE against r²SCAN+rVV10": {"on_each_member's_sign": {"agree": 7, "disagree": 0}, "on_each_pair's_order": {"agree": 19, "disagree": 1, "too_close_to_tell": 1}, "mean_difference": -0.0114, "mean_absolute_difference_as_percent_of_the_mean_size": 16.0, "mean_absolute_difference_in_changes_between_members_as_percent_of_their_mean_size": 19.3}}}]}